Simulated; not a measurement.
{"material": "amorphous SiO₂/largely crystalline HfO₂ with an oxide layer of 50% Mo and 50% Pr", "family": "dipole layers between amorphous silica and largely crystalline hafnia", "design": {"dopant": "Pr", "codopant": "Mo", "share": 50}, "added_cations_1e14_per_cm2": {"Mo": 3.63, "Pr": 3.63}, "method": "Learned potentials made this structure. NEP89 quenched the two films, and PET-MAD relaxed them, and then, with every mass set to 25 u, melted the middle of the stack at 5000 K, held it at 3200 K for 4.5 ps, cooled it to 1400 K in 9 ps and then to 100 K, and relaxed it. r²SCAN in our DFT code at 500 eV (PAW, Γ point, dipole correction) then relaxed it for up to 12 steps, towards 0.12 eV/Å. Atoms tagged 0 stayed where the potentials put them, and those tagged 2 moved as one body. The undoped stacks' and crystalline oxides' values were calculated beforehand in our DFT code, with the same PAW files. A threshold shift is the vacuum step of a blank, which is the same stack with a layer of HfO₂, less this stack's. The learned potential is poor for open 4f shells, so it melted La in place of Pr, and only the DFT relaxation tells the two apart. There Pr is trivalent, with its 4f electrons held in the core, so their levels are left out of the gap.", "check_against_measurements": "This method missed its check: for six elements, differences between mean shifts were 0.32 V off, where 0.25 was allowed and predicting no change gives 0.44. That supports a large change's direction, and not its size. The other quantities are unchecked. No measured shift was compared for Mo. No measured shift was compared for Pr.", "limits": "There is no silicon channel, gate metal or fixed charge, and the layer was put at the interface by hand. The potentials have no explicit long-range electrostatics. PET-MAD's energies favour large dipoles more than r²SCAN's do, so it probably exaggerates differences between layers. The slab's free faces can set its gap. The melt's height is fixed by an assumed volume for each oxide, which the added thickness mostly repeats.", "note": "This is one small glass. Its step scatters from glass to glass by 0.6 to 1.2 V, depending on the layer, so only the mean of many is a prediction. A state's shares are as our DFT code divides it among the atoms, and another division would give other shares.", "caution": "Some of these results are doubtful; see the notes after them.", "zero_of_the_shifts": "The blank only adds HfO₂ to HfO₂, which should shift nothing, yet its vacuum step lies 0.26 ± 0.05 V from that of the stack with no layer, for an unknown cause. So the zero of these shifts is unsure by about that much, and those from the blank were mostly more negative than the measured ones.", "threshold_shift_of_all_cells_V": {"mean": -0.447, "standard_error": 0.077, "cells": 127, "mean_from_the_stack_with_no_layer": -0.185}, "r2SCAN": {"vacuum_step_hafnia_less_silica_eV": -1.236, "slab_gap_eV": 2.268, "highest_filled_state_shares": {"Si": 0.0, "O": 0.95, "Hf": 0.04, "Mo": 0.0, "Pr": 0.01}, "lowest_empty_state_shares": {"Si": 0.03, "O": 0.38, "Hf": 0.0, "Mo": 0.59, "Pr": 0.0}, "threshold_shift_V": -0.157, "largest_force_left_eV_per_angstrom": 0.077, "dopants": {"Mo": {"effective_coordination_number": 4.0, "oxygen_bond_angstrom": 1.788, "share_of_its_oxygens_on_Si": 0.33, "share_of_its_oxygens_on_Hf": 0.22}, "Pr": {"effective_coordination_number": 5.89, "oxygen_bond_angstrom": 2.453, "share_of_its_oxygens_on_Si": 0.29, "share_of_its_oxygens_on_Hf": 0.42}}, "Si_O_Si_bridges": 42, "oxygens_on_one_Si": 11, "O_O_bonds": 0}, "structure_from_the_learned_potentials": {"cell_angstrom": [10.5, 10.5, 30.0], "elements": "Si O O O O O O O O O Si Si O Si O O O O O Si O O Si Si Si O O Si O O O O O Si Si Si Si O O O Si O Si O O Si O Si O O O O O O O Si Si O O Si O Si Si O O Si O O O O O Si Hf Hf O Hf Hf O O O Hf O Hf O O O O O O O O O O O Hf Hf O O O O O O O O O O O Hf O O O Hf O Hf Hf O Hf O O Hf O Hf Hf O O Hf O O Hf O O Hf Hf O Hf O O O Hf O Hf O O Hf O O O O O O Mo O O O Pr Pr O O O Mo O O Pr Mo Mo O Pr O O O", "tags": "01001000000011111010000110011010001111010101011010101011001001100001111011121212221222222221112211222112122112121211121212221112211121211112122111111111111111111111111111", "positions_angstrom": [[1.001, 0.464, 6.189], [0.513, 9.185, 10.01], [0.733, 9.462, 5.562], [10.414, 1.648, 5.848], [2.872, 9.447, 12.547], [9.079, 9.995, 8.526], [3.467, 5.588, 7.401], [7.79, 6.24, 5.201], [2.524, 7.428, 5.576], [0.857, 7.606, 7.514], [3.625, 1.691, 6.653], [9.263, 5.832, 5.784], [6.61, 3.584, 16.997], [2.768, 7.867, 12.478], [7.402, 1.152, 12.554], [7.548, 3.826, 12.121], [0.64, 5.912, 17.411], [1.061, 4.887, 7.751], [0.365, 10.492, 12.225], [0.24, 6.236, 8.144], [2.949, 3.075, 7.14], [9.174, 3.035, 7.881], [0.988, 7.881, 5.912], [8.093, 5.108, 11.316], [2.544, 3.731, 11.223], [4.939, 6.402, 5.253], [7.831, 2.153, 5.823], [0.334, 1.454, 11.469], [0.266, 6.384, 9.749], [4.55, 7.909, 7.333], [4.708, 1.237, 10.49], [6.599, 3.22, 7.881], [0.977, 0.293, 7.795], [2.572, 4.368, 8.014], [8.071, 2.347, 11.684], [0.038, 10.398, 9.017], [0.478, 6.072, 11.307], [7.476, 9.188, 10.411], [10.41, 6.859, 5.191], [5.468, 8.539, 11.811], [3.802, 6.824, 6.368], [7.857, 2.271, 10.08], [9.294, 2.764, 6.257], [8.062, 4.787, 9.714], [5.089, 1.95, 5.985], [4.639, 8.09, 10.46], [2.771, 4.011, 9.616], [7.906, 3.385, 8.858], [9.656, 2.354, 12.084], [3.947, 0.714, 7.886], [3.083, 6.933, 13.694], [9.305, 6.053, 7.408], [10.484, 1.222, 9.926], [6.349, 5.993, 7.363], [1.569, 4.977, 11.699], [7.301, 1.094, 14.216], [7.565, 9.588, 8.857], [6.233, 4.165, 5.426], [1.014, 7.586, 12.012], [6.339, 5.727, 5.756], [6.504, 0.295, 8.631], [4.915, 0.371, 9.155], [0.137, 9.021, 11.574], [2.498, 0.951, 5.741], [7.126, 8.416, 7.838], [6.422, 2.822, 6.294], [9.533, 4.225, 5.532], [9.556, 5.566, 11.848], [5.568, 7.064, 9.616], [3.692, 3.533, 12.301], [4.376, 9.372, 9.56], [5.906, 7.376, 8.068], [1.858, 2.954, 20.622], [8.789, 3.073, 20.633], [3.567, 5.661, 16.901], [8.802, 7.114, 24.38], [5.415, 8.4, 20.616], [1.799, 8.368, 22.796], [3.491, 9.336, 21.066], [1.802, 0.394, 22.99], [3.551, 9.78, 23.279], [5.301, 8.368, 22.798], [8.329, 9.43, 16.691], [0.055, 5.964, 24.803], [3.551, 3.157, 24.751], [8.802, 5.642, 22.994], [0.052, 8.404, 24.752], [5.3, 3.118, 22.794], [7.048, 3.156, 24.75], [7.051, 8.406, 24.755], [3.553, 0.717, 24.804], [10.479, 9.582, 21.105], [3.504, 4.323, 21.176], [8.928, 1.639, 19.112], [3.552, 4.529, 23.279], [0.052, 9.779, 23.282], [1.9, 0.907, 14.813], [4.082, 2.855, 15.868], [0.052, 3.156, 24.748], [7.051, 0.717, 24.809], [1.802, 3.119, 22.794], [5.149, 4.392, 19.043], [1.775, 4.255, 19.134], [3.552, 5.966, 24.806], [4.653, 7.081, 19.385], [8.801, 8.368, 22.798], [5.304, 0.393, 22.99], [0.052, 0.413, 19.494], [6.805, 1.948, 20.363], [5.3, 5.643, 22.991], [10.468, 7.039, 21.042], [7.051, 9.779, 23.284], [9.112, 6.878, 18.946], [1.803, 7.114, 24.378], [5.31, 3.318, 20.682], [7.173, 6.377, 11.747], [7.177, 0.343, 19.287], [8.801, 0.392, 22.995], [9.054, 4.224, 18.971], [5.302, 1.864, 24.378], [7.108, 4.293, 21.178], [8.801, 1.864, 24.379], [5.301, 7.114, 24.38], [7.05, 5.967, 24.804], [3.766, 1.835, 20.427], [3.355, 0.241, 19.26], [7.167, 9.628, 21.07], [0.052, 0.717, 24.805], [1.803, 1.866, 24.377], [0.523, 5.765, 14.67], [7.162, 8.417, 13.685], [1.632, 8.266, 20.732], [7.05, 4.53, 23.279], [0.067, 0.512, 17.088], [0.053, 4.53, 23.278], [5.292, 9.986, 19.23], [0.035, 4.321, 21.134], [7.368, 0.628, 17.327], [8.786, 8.123, 20.558], [1.804, 5.644, 22.988], [0.14, 5.632, 19.52], [3.548, 8.407, 24.749], [8.801, 3.118, 22.796], [3.46, 5.504, 18.814], [3.348, 7.32, 11.032], [3.184, 0.568, 17.246], [9.208, 8.429, 12.009], [1.743, 2.254, 11.506], [1.159, 2.953, 16.447], [9.806, 8.094, 15.986], [10.116, 6.324, 16.056], [7.025, 7.161, 20.491], [7.101, 8.077, 17.146], [5.572, 4.548, 14.558], [8.953, 2.76, 17.0], [2.975, 5.012, 14.886], [7.729, 2.52, 14.903], [8.107, 10.402, 14.885], [8.864, 9.564, 18.958], [5.776, 3.123, 15.493], [0.07, 1.823, 20.956], [1.677, 9.55, 19.182], [6.98, 6.041, 18.334], [1.657, 1.255, 16.477], [7.303, 8.173, 12.043], [8.668, 5.323, 16.272], [3.915, 1.05, 12.589], [1.679, 1.568, 19.052], [5.665, 1.32, 14.432], [1.977, 6.733, 19.583]]}, "structure_after_r2SCAN": {"cell_angstrom": [10.5, 10.5, 30.0], "elements": "Si O O O O O O O O O Si Si O Si O O O O O Si O O Si Si Si O O Si O O O O O Si Si Si Si O O O Si O Si O O Si O Si O O O O O O O Si Si O O Si O Si Si O O Si O O O O O Si Hf Hf O Hf Hf O O O Hf O Hf O O O O O O O O O O O Hf Hf O O O O O O O O O O O Hf O O O Hf O Hf Hf O Hf O O Hf O Hf Hf O O Hf O O Hf O O Hf Hf O Hf O O O Hf O Hf O O Hf O O O O O O Mo O O O Pr Pr O O O Mo O O Pr Mo Mo O Pr O O O", "tags": "01001000000011111010000110011010001111010101011010101011001001100001111011121212221222222221112211222112122112121211121212221112211121211112122111111111111111111111111111", "positions_angstrom": [[1.001, 0.464, 6.189], [0.509, 9.252, 10.032], [0.733, 9.462, 5.562], [10.414, 1.648, 5.848], [2.83, 9.594, 12.424], [9.079, 9.995, 8.526], [3.467, 5.588, 7.401], [7.79, 6.24, 5.201], [2.524, 7.428, 5.576], [0.857, 7.606, 7.514], [3.625, 1.691, 6.653], [9.263, 5.832, 5.784], [6.729, 3.955, 16.752], [2.786, 8.015, 12.43], [7.292, 1.265, 12.436], [7.546, 3.913, 12.059], [0.721, 6.379, 17.047], [1.061, 4.887, 7.751], [0.35, 10.598, 12.235], [0.24, 6.236, 8.144], [2.949, 3.075, 7.14], [9.174, 3.035, 7.881], [0.988, 7.881, 5.912], [8.134, 5.17, 11.252], [2.545, 3.804, 11.211], [4.939, 6.402, 5.253], [7.831, 2.153, 5.823], [0.322, 1.535, 11.449], [0.28, 6.422, 9.74], [4.55, 7.909, 7.333], [4.707, 1.333, 10.441], [6.599, 3.22, 7.881], [0.977, 0.293, 7.795], [2.572, 4.368, 8.014], [8.054, 2.431, 11.637], [0.025, 10.435, 9.02], [0.505, 6.155, 11.306], [7.506, 9.137, 10.394], [10.41, 6.859, 5.191], [5.523, 8.577, 11.87], [3.802, 6.824, 6.368], [7.849, 2.279, 10.049], [9.294, 2.764, 6.257], [8.106, 4.804, 9.664], [5.089, 1.95, 5.985], [4.716, 8.142, 10.492], [2.793, 4.045, 9.608], [7.906, 3.385, 8.858], [9.633, 2.427, 12.061], [3.947, 0.714, 7.886], [3.125, 7.152, 13.676], [9.305, 6.053, 7.408], [10.471, 1.276, 9.908], [6.349, 5.993, 7.363], [1.611, 5.072, 11.684], [7.214, 1.288, 14.089], [7.565, 9.588, 8.857], [6.233, 4.165, 5.426], [1.036, 7.67, 11.977], [6.339, 5.727, 5.756], [6.504, 0.295, 8.631], [4.927, 0.413, 9.157], [0.159, 9.116, 11.602], [2.498, 0.951, 5.741], [7.126, 8.416, 7.838], [6.422, 2.822, 6.294], [9.533, 4.225, 5.532], [9.586, 5.614, 11.821], [5.576, 7.084, 9.619], [3.674, 3.61, 12.312], [4.439, 9.414, 9.592], [5.906, 7.376, 8.068], [1.953, 3.508, 20.265], [8.876, 3.638, 20.267], [3.656, 6.079, 16.644], [8.896, 7.718, 24.009], [5.521, 8.958, 20.251], [1.892, 8.973, 22.425], [3.584, 9.91, 20.695], [1.895, 0.998, 22.62], [3.645, 10.385, 22.908], [5.394, 8.973, 22.427], [8.365, 9.735, 16.452], [0.148, 6.569, 24.433], [3.645, 3.762, 24.38], [8.895, 6.246, 22.623], [0.145, 9.008, 24.382], [5.393, 3.722, 22.423], [7.141, 3.761, 24.379], [7.144, 9.011, 24.384], [3.646, 1.322, 24.433], [10.575, 10.158, 20.745], [3.598, 4.907, 20.792], [9.018, 2.179, 18.763], [3.645, 5.134, 22.908], [0.145, 10.383, 22.911], [2.063, 1.365, 14.488], [4.136, 3.198, 15.778], [0.146, 3.76, 24.378], [7.144, 1.321, 24.438], [1.895, 3.723, 22.424], [5.268, 4.919, 18.706], [1.852, 4.792, 18.789], [3.646, 6.571, 24.436], [4.746, 7.606, 19.099], [8.894, 8.973, 22.427], [5.397, 0.997, 22.619], [0.157, 0.971, 19.132], [6.903, 2.508, 19.992], [5.394, 6.248, 22.62], [10.573, 7.604, 20.703], [7.144, 10.384, 22.913], [9.232, 7.44, 18.602], [1.896, 7.718, 24.007], [5.405, 3.85, 20.332], [7.226, 6.453, 11.622], [7.282, 0.89, 18.933], [8.894, 0.997, 22.624], [9.136, 4.77, 18.608], [5.396, 2.469, 24.007], [7.205, 4.87, 20.792], [8.895, 2.469, 24.008], [5.394, 7.719, 24.009], [7.143, 6.572, 24.433], [3.858, 2.391, 20.087], [3.454, 0.772, 18.939], [7.28, 10.202, 20.7], [0.146, 1.321, 24.434], [1.896, 2.47, 24.007], [0.565, 6.063, 14.338], [7.238, 8.217, 13.777], [1.718, 8.825, 20.371], [7.143, 5.134, 22.908], [0.213, 1.086, 16.727], [0.146, 5.134, 22.908], [5.392, 10.55, 18.876], [0.114, 4.893, 20.773], [7.503, 1.06, 16.973], [8.89, 8.677, 20.213], [1.898, 6.248, 22.617], [0.241, 6.193, 19.165], [3.641, 9.012, 24.379], [8.894, 3.723, 22.425], [3.56, 6.03, 18.536], [3.394, 7.406, 11.032], [3.272, 0.984, 16.919], [9.239, 8.535, 12.091], [1.723, 2.349, 11.469], [1.314, 3.49, 16.039], [9.82, 8.47, 15.606], [10.17, 6.705, 15.694], [7.134, 7.723, 20.179], [7.096, 8.479, 16.976], [5.603, 4.798, 14.316], [9.045, 3.217, 16.647], [2.958, 5.184, 14.757], [7.734, 2.724, 14.681], [7.985, 10.519, 14.616], [8.98, 10.094, 18.606], [5.822, 3.427, 15.311], [0.172, 2.386, 20.586], [1.761, 10.102, 18.828], [7.108, 6.441, 18.116], [1.815, 1.775, 16.147], [7.351, 8.196, 12.106], [8.741, 5.687, 15.967], [3.908, 1.192, 12.56], [1.796, 2.117, 18.681], [5.604, 1.577, 14.334], [2.055, 7.296, 19.212]]}, "notes_on_the_results": {"known_limit": "Where our DFT code holds a lanthanide's 4f shell in the core, it uses pslibrary's PAW files with an added f projector. That projector was set by agreement with VASP, so a repeat in VASP isn't wholly independent. "}, "run_times": ["melt and quench of 2 cells with the learned potential PET-MAD, 64 runs (170 atoms): 4,188 to 8,327 s each on 4 vCPUs (AMD EPYC).", "r²SCAN relaxation in our DFT code, 128 runs (170 atoms): 178 to 1,289 s each on 16 vCPUs (AMD EPYC, Intel Xeon).", "HSE06 single point in our DFT code, 4 runs (170 atoms): 519 to 1,327 s each on 16 vCPUs (AMD EPYC, Intel Xeon)."]}